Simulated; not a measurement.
{"formula": "RbMgAlS3", "space_group": "Cmcm", "property": "effective masses", "method": {"name": "r²SCAN without spin–orbit coupling or phonons, as the bare bands' conductivity masses, averaged over each edge's carriers at 300 K", "program": "The DFT code and BoltzTraP2 26.3.1", "known_error": "In our tests against HSE06 with spin–orbit coupling, r²SCAN's mean masses were 8% off for the electrons of 12 semiconductors and 13% off for the holes of nine, which were mostly too light."}, "notes": ["A carrier's mass is the harmonic mean over directions.", "The distance to the next band is the least at one k-point, among the states within 0.1 eV of the edge.", "Coordinates of k are in the reciprocal axes of the conventional cell.", "The remaining notes are on the crystal's structure and ground state.", "The gap in r²SCAN is typically 20 to 30% too narrow, by our tests."], "values": {"electron_mass_mₑ": 0.48, "electron_masses_by_direction_mₑ": {"along a": 0.22, "along c": 0.97, "along b": 1.3}, "electron_density_of_states_mass_mₑ": 0.63, "effective_density_of_conduction_states_at_300_K_per_cm3": 1.3e+19, "conduction_bottom_at": "zone-boundary point k = (0, 1, 0)", "distance_to_the_next_conduction_band_eV": 0.04, "hole_mass_mₑ": 1.1, "hole_masses_by_direction_mₑ": {"along a": 0.43, "along c": 3.8, "along b": 29}, "hole_density_of_states_mass_mₑ": 2.5, "effective_density_of_valence_states_at_300_K_per_cm3": 1e+20, "valence_top_at": "zone-boundary point k = (0, 1, 0)", "distance_to_the_next_valence_band_eV": 0.0}, "structure": {"cell": {"a": 3.772, "b": 14.958, "c": 10.322}, "sites": [["Rb", "4c", 0, 0.2576, 0.25], ["Mg", "4a", 0, 0, 0], ["Al", "4c", 0, 0.5363, 0.25], ["S", "4c", 0, 0.9446, 0.25], ["S", "8f", 0, 0.389, 0.5661]], "relaxed_in": "r²SCAN", "starting_structure": "a calculated one from the Alexandria database"}, "ground_state": {"method": "r²SCAN", "program": "dft", "energy_above_hull_meV_per_atom": 45, "magnetic_order": "none"}, "run_times": {"this_property": ["r²SCAN single point with band energies (12 atoms, 48 k-points, bands at 48 k-points): 13 s on 4 vCPUs (Intel Xeon).", "r²SCAN single point with band energies, 5 runs (12 atoms, 48 k-points): from 6 s (bands at 246 k-points) to 10 s (bands at 320 k-points) on 16 vCPUs, summing to 45 s.", "BoltzTraP2, band interpolation and Boltzmann transport (12 atoms, 8 bands, 745 irreducible k-points): 19 s on 4 vCPUs (AMD EPYC).", "Together these used 14 vCPU-minutes."]}}